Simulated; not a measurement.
{"formula": "Ba3Ga2SnO8", "space_group": "P-3m1", "property": "relaxed structure and formation energy", "method": {"name": "r²SCAN", "program": "dft", "known_error": "On oxides and halides in our tests, it missed measured formation enthalpies by 0.07 eV per atom and volumes by 1% on average. Its competing phases and elements may have used any of our builds. Put on one zero, their energies agreed within 0.13 meV per atom in nine of ten, but about one magnetic run in fifty ended in another state."}, "notes": ["A learned potential took the relaxation's first steps, and DFT finished it. No distortion of lower symmetry was looked for, except any that an order of spins or orbitals brings, so the crystal may be unstable against one.", "The values with spin–orbit coupling rest on a further run, with no atom moved. All the others leave it out.", "The hull is built from a list of measured and predicted phases of these elements, in the same method. Most of those were relaxed by a learned potential and then loosely by DFT, which in a few left the potential's cell as it was.", "A label such as Ba1 counts that element's sites, in the structure's order.", "The formation energy is relative to bcc Ba, α-Ga, grey Sn and O₂ molecules.", "Our list of phases has no other structure of this formula, so none was compared.", "The gap in r²SCAN is typically 20 to 30% too narrow, by our tests."], "values": {"formation_energy_eV_per_atom": -2.472, "energy_above_hull_meV_per_atom": 66, "cohesive_energy_eV_per_atom": 5.17, "band_gap_eV": 3.0, "gap_is_direct": false, "least_direct_gap_eV": 3.08, "density_g_per_cm3": 6.13, "volume_Å3_per_atom": 15.44, "magnetic_order": "none", "formation_energy_with_spin_orbit_eV_per_atom": -2.471, "band_gap_with_spin_orbit_eV": 3.0, "least_direct_gap_with_spin_orbit_eV": 3.06, "dimensions_of_bonding": 3, "is_polar": false, "nearest_neighbours_Å": {"Ga–O": 1.76, "Sn–O": 2.07, "Ba–O": 2.41}, "neighbours": {"Ba1": "12 O (6 at 2.97 and 6 at 3.34 Å)", "Ba2": "10 O (1 at 2.41, 6 at 2.90 and 3 at 3.02 Å)", "Ga": "4 O (1 at 1.76 and 3 at 1.87 Å) [GaO₄ tetrahedron, angles 104 to 115°]", "Sn": "6 O at 2.07 Å [SnO₆ octahedron]", "O1": "1 Ga at 1.76 Å and 4 Ba (1 at 2.41 and 3 at 3.34 Å)", "O2": "1 Ga at 1.87 Å, 1 Sn at 2.07 Å (Ga–O–Sn 167°) and 4 Ba (2 at 2.90, 1 at 2.97 and 1 at 3.02 Å)"}, "shortest_distances_of_other_pairs_Å": {"Ba–Ga": 3.27, "Ba–Sn": 3.57, "Ga–Sn": 3.91}, "lowest_mixture_of_other_formulas": [{"formula": "Ba3Ga4O9", "space_group": "P-1", "share_of_atoms": 0.571, "formation_energy_eV_per_atom": -2.528, "structure_is_from": "the Materials Project"}, {"formula": "Ba3Sn2O7", "space_group": "I4/mmm", "share_of_atoms": 0.429, "formation_energy_eV_per_atom": -2.552, "structure_is_from": "the Materials Project"}], "energy_above_that_mixture_meV_per_atom": 66}, "structure": {"cell": {"a": 5.79, "c": 7.445}, "sites": [["Ba", "1a", 0, 0, 0], ["Ba", "2d", "1/3", "2/3", 0.3334], ["Ga", "2d", "1/3", "2/3", 0.7732], ["Sn", "1b", 0, 0, 0.5], ["O", "2d", "1/3", "2/3", 0.0101], ["O", "6i", 0.1638, 0.8362, 0.6682]], "relaxed_in": "r²SCAN", "before_relaxation": {"source": "a calculated one from the Alexandria database", "space_group": "P-3m1", "cell": {"a": 5.872, "c": 7.546}, "sites": [["Ba", "1a", 0, 0, 0], ["Ba", "2d", "1/3", "2/3", 0.333], ["Ga", "2d", "1/3", "2/3", 0.7732], ["Sn", "1b", 0, 0, 0.5], ["O", "2d", "1/3", "2/3", 0.0086], ["O", "6i", 0.1636, 0.8364, 0.6689]]}}, "notes_on_the_results": {"notes": ["Through its 12 O, Ba1 shares faces with 6 Ba and 2 Sn, edges with 6 Ba and 6 Ga, and corners with 6 Ba. Through its 10 O, Ba2 shares faces with 6 Ba, 1 Ga and 3 Sn, edges with 3 Ga, and corners with 9 Ba and 1 Ga. Through its 4 O, Ga shares a face with 1 Ba, edges with 6 Ba, and corners with 1 Ba and 3 Sn. Through its 6 O, Sn shares faces with 8 Ba, and corners with 6 Ga.", "No moments survive from a start with parallel spins.", "The band gap is indirect, from K to Γ. The least direct gap lies at Γ."]}, "run_times": {"relaxation_and_ground_state": ["The learned potential PET-MAD, first guess at the structure, which DFT may not use (14 atoms): 17 s on 4 vCPUs (AMD EPYC).", "r²SCAN single point, 3 runs (14 atoms): from 7 s (36 k-points) to 14 s (240 k-points) on 4 vCPUs (AMD EPYC), summing to 30 s.", "r²SCAN relaxation (14 atoms, 48 k-points, 5 steps): 12 s on 4 vCPUs (AMD EPYC).", "r²SCAN single point with band energies, 2 runs (14 atoms, 48 k-points): 6 s (bands at 11 k-points) and 12 s (bands at 39 k-points) on 4 vCPUs (AMD EPYC).", "r²SCAN+SOC single point with band energies (14 atoms, 36 k-points, bands at 9 k-points): 8 s on 16 vCPUs (AMD EPYC).", "Together these used 7.3 vCPU-minutes."]}}